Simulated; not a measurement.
{"formula": "Fr3Lu(PO4)2", "space_group": "P-3m1", "property": "point defect", "of": {"defect": "Hf on Lu's site"}, "method": {"name": "r²SCAN supercell at one k-point, searched from several starting structures in PBEsol, relaxed in VASP, given its energies by single points in our DFT code, corrected for its size, and set against HSE06's band edges", "program": "VASP 6.6.1 for the supercells' structures, with our DFT code for their energies, our DFT code for the band edges and the permittivity, and pydefect 0.10.1 for the correction", "known_error": "Twenty donors' levels were 0.15 eV from measured ones on average, but the seven deeper than 0.1 eV were 0.4 off and the worst 1.4; formation energies were 0.5 eV off for Schottky and Frenkel pairs, nearly all in halides, and a like calculation of neutral oxygen vacancies was 0.8 eV off. All those tests but the oxygen vacancies' had VASP's energies for the supercells, and not our DFT code's. The cells weren't relaxed again in our DFT code, which would usually change the energies only slightly."}, "notes": ["Charges from +1 to −1 were calculated, in a supercell of 56 atoms whose images lie 10.5 Å apart. There, at one mean-value k-point, away from Γ, VASP relaxed eleven defect structures with PBEsol, and then, with r²SCAN, the best at each charge that the defect held. A relaxation stops, often at its first step in the second functional, once it is predicted to gain under 4 meV more in the first or 8 meV in the second, and that gain is counted. One that runs out of steps may have up to 50 meV left. The size correction (after Kumagai and Oba) uses a static permittivity of 9.5 to 11.4 by axis.", "Where Hf has a partly filled d or f shell, its levels are less sure, since r²SCAN misplaces such a shell.", "Spin–orbit coupling is left out, though it is strong in the 5d shell of Hf, so any level or spin that involves that shell is less sure.", "The remaining notes are on the crystal's structure and ground state.", "Nearly all the compounds of Fr from which the hull is built are copies of like elements' compounds, so a missing competing phase is likelier than usual.", "The gap in r²SCAN is typically 20 to 30% too narrow, by our tests."], "caution": "Some of these results are doubtful; see the notes after them.", "structure": {"cell": {"a": 5.768, "c": 8.76}, "sites": [["Fr", "1a", 0, 0, 0], ["Fr", "2d", "1/3", "2/3", 0.2264], ["Lu", "1b", 0, 0, 0.5], ["P", "2d", "1/3", "2/3", 0.6967], ["O", "2d", "1/3", "2/3", 0.8714], ["O", "6i", 0.1865, 0.8135, 0.6382]], "relaxed_in": "r²SCAN", "starting_structure": "a guess, made by putting other elements into a known structure and scaling its cell"}, "values": {"host_band_gap_eV": 6.08, "stable_charges": [1, 0], "further_charges_may_be_stable": true, "transition_levels": [{"charges": "+1/0", "above_valence_band_eV": null, "below_conduction_band_eV": null}], "formation_energy_with_fermi_level_at_valence_band_top_eV": {"+1": -3.4, "0": null}, "formation_energy_with_fermi_level_in_mid_gap_eV": -0.36, "growth_for_these_energies": {"favours_the_defect": "most", "chemical_potentials_from_elements_at_0_K_eV": {"Hf": -4.26, "Lu": -5.17}, "in_equilibrium_with": ["solid FrLuP₂O₇ (structure by analogy)", "solid Fr₃P₇ (structure by analogy)", "solid HfO₂ from the Materials Project", "solid Fr₄P₂O₇ (structure by analogy)"]}, "unpaired_electrons": {"+1": 0, "0": 1}}, "ground_state": {"method": "r²SCAN", "program": "our DFT code", "energy_above_hull_meV_per_atom": 0, "magnetic_order": "none"}, "notes_on_the_results": {"notes": ["Aligned by the mean electrostatic potential, HSE06's valence-band top lies 0.81 eV below r²SCAN's, and its conduction-band bottom 0.09 eV above r²SCAN's, whose gap is 5.17 eV with the supercell's settings. These values leave out spin–orbit coupling, which hardly changes the ground state's gap. Unless it is said below, a deep level stays put while those edges move, so its depth changes by that edge's shift.", "The formation energies and levels are from single points in our DFT code with r²SCAN, at the same k-point, on the structures that VASP relaxed: the perfect cell's and the defect's at charges of +1, 0 and −1, and also as the trapped electron distorts it. The elements' energies are our DFT code's too, as the chemical potentials are. The structures, the spins, the orbitals that decide which states count and the relaxation that follows a capture are VASP's. So are r²SCAN's own gap and band edges above.", "It isn't known whether the defect can turn negative.", "At a charge of +1, it has 6 O at 2.10 Å, where Lu had 6 O at 2.22 Å. At a charge of 0 the defect has the localised electron. 80% of its orbital is on one Hf. The Hf's 6 bonds to O, of 2.10 Å, lengthen by 0.06 Å.", "The following capture's numbers are only for information, and aren't settled, since the energy of one of its two charges isn't. At a charge of 0 the defect can capture a hole from the valence-band top, which frees 4.57 eV. The atoms then move, by 6.1 amu^½ Å in mass-weighted distance, and give 1.19 eV to phonons, so the emission peaks at 3.38 eV. Of that relaxation, 0.49 eV is the correction for the cell's size, mostly for the ions' polarisation beyond it. The motion and its forces are only those within the cell. By the forces that set off that motion, the phonons' mean energy is 85 meV, and so the Huang–Rhys factor is 14. That makes the band 0.75 eV wide at half its height in the cold, and 0.78 eV at 300 K. The two states' parabolas cross 2.4 eV up, which is the classical barrier to capture without light. Any error in HSE06's gap passes into these energies.", "At a charge of 0 the electron settles deeply on Hf, whose empty d levels r²SCAN may put far too low, so that charge's energy and levels aren't settled.", "These numbers aren't settled, and are only for information. With the Fermi level at the valence-band top, the formation energy came out at 1.17 eV at a charge of 0. A localised carrier's energy is from an orbital of the distorted cell without it, and moves with its band edge from r²SCAN to HSE06. Counted from the valence-band top, the runs put the level (+1/0) at 4.57 eV.", "With the Fermi level at the valence-band top, the formation energy is 8.32 eV at a charge of −1. By these runs that charge is never stable, and in a larger cell the defect may not keep it.", "O₂ is taken as no richer than at 1000 K and 1 bar, and all else is at 0 K. With the Fermi level less than 3.40 eV above the valence-band top its energy is below zero, so it would form until it had pushed the Fermi level back.", "Only the nearest neighbours are listed, so longer bonds may be left out. HSE06 often makes so wide a gap too narrow, by a few tenths of an eV or, in the widest, by over 2 eV, so levels may lie further from one edge or both than is given, and one just inside the true gap may be missed. The edges' error also passes into the formation energies of charged states, and of those with a shallow or localised carrier."]}, "run_times": {"this_property": ["Our DFT code, r²SCAN single point, 6 runs: from 12 s (14 atoms, 48 k-points) to 2.6 min (56 atoms, 1 k-point, spin-polarised) on 4 vCPUs (Intel Xeon), summing to 7.1 min.", "Our DFT code, HSE06 single point with band energies (14 atoms, 36 k-points, bands at 2 k-points): 2.6 min on 16 vCPUs (Intel Xeon).", "Our DFT code, r²SCAN single point with band energies, 2 runs (14 atoms, 100 k-points): 16 s (bands at 4 k-points) and 24 s (bands at 14 k-points) on 4 vCPUs (Intel Xeon).", "Our DFT code, r²SCAN DFPT Γ-point phonons, permittivity and Born charges with their ground state (14 atoms, 48 k-points, 4×4×4 k-mesh for the field's response in a reduced basis): 3.2 min on 16 vCPUs (AMD EPYC).", "pydefect, finite-size charge corrections, 19 runs: 2 to 8 s each on 4 vCPUs, summing to 49 s.", "Its runs, timed or not, include those on the perfect crystal, and any on an element, but not those behind its hull of competing phases."]}}